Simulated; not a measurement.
{"formula": "Ca2NiAu3Ga4", "space_group": "P-4m2", "property": "orbital make-up of the electronic states", "method": {"name": "r²SCAN, with Löwdin's projections of the states", "program": "our DFT code", "known_error": "In our tests on 61 crystals, our DFT code and VASP agreed within 0.05 eV on a centre and 1 point on a share nine times in ten, but another choice of orbitals often changes a share by 10 to 60% of itself, and typically moves a centre by 0.1 eV, or by 0.3 for an early metal's d and 0.7 for a metal's p."}, "notes": ["Our DFT code projects the states on free atoms' orbitals, made orthogonal by Löwdin's method, and our own script averages over energy, so counts and shares are approximate.", "A shell's centre is the mean energy of the middle 80% of its filled states, over all its element's atoms, and its marks are the means around their 10% and 90% points. Its count includes its share of the bonds, so a formally empty shell has one too.", "Energies are from the Fermi level, and states are counted down to −12 eV, or −17 for Ga 4s and Ga 4p. A shell may have gaps between its marks, so its centre is a mean and needn't be a level. Weight in a distant band can pull a mark far out, and the centre too.", "Densities of states are of both spins, and are converged to about 5%, except beside narrow peaks and in dips. Those at the Fermi level are averaged over about 0.1 eV, so beside a steep edge they take in its tail.", "The rest of the states lies in shells that aren't named, such as most elements' outer s, or in no orbital, as between the atoms. Most metals' empty p shells aren't projected on, so their neighbours' counts and shares take in part of that weight.", "The empty d shell of Ca is projected on for the shares, and not for the counts.", "The d shell of Ca is wide enough to take in part of the neighbours' states, so its weight at the Fermi level can be too high.", "These states are calculated without spin–orbit coupling, which would split Au 5d."], "values": {"filled_shells": {"Ni 3d": {"electrons_per_atom": 8.9, "centre_eV": -1.61, "lower_mark_eV": -2.4, "upper_mark_eV": -0.7}, "Au 5d": {"electrons_per_atom": 9.6, "centre_eV": -5.36, "lower_mark_eV": -6.4, "upper_mark_eV": -4.0}, "Ga 4s": {"electrons_per_atom": 1.4, "centre_eV": -6.56, "lower_mark_eV": -9.4, "upper_mark_eV": -1.7}, "Ga 4p": {"electrons_per_atom": 2.6, "centre_eV": -3.15, "lower_mark_eV": -7.0, "upper_mark_eV": -0.4}}, "states_at_the_fermi_level_per_eV_per_atom": 0.42, "mean_states_per_eV_per_atom_in_ranges_from_the_fermi_level": {"−1.5 to 0 eV": 0.58, "−0.3 to 0 eV": 0.48, "0 to 0.3 eV": 0.42, "0 to 1.5 eV": 0.38}, "shares_at_the_fermi_level_percent": {"Ga 4p": 45, "Ca 3d": 17, "Ni 3d": 16, "Au 5d": 7, "Ga 4s": 4, "the rest": 10}, "states_at_the_fermi_level_per_eV_per_atom_of_its_element": {"Ca 3d": 0.36, "Ni 3d": 0.68, "Au 5d": 0.1, "Ga 4s": 0.046, "Ga 4p": 0.48}}, "structure": {"cell": {"a": 4.207, "c": 10.883}, "sites": [["Ca", "2g", 0, 0.5, 0.2434], ["Ni", "1a", 0, 0, 0], ["Au", "1b", 0.5, 0.5, 0], ["Au", "2g", 0, 0.5, 0.644], ["Ga", "1c", 0.5, 0.5, 0.5], ["Ga", "1d", 0, 0, 0.5], ["Ga", "2g", 0, 0.5, 0.877]], "relaxed_in": "r²SCAN", "starting_structure": "a calculated one from the Alexandria database"}, "ground_state": {"method": "r²SCAN", "program": "our DFT code", "energy_above_hull_meV_per_atom": 69, "magnetic_order": "none"}, "notes_on_the_results": {"notes": ["Within 1.5 eV of the Fermi level the density of states, per eV and atom and averaged over about 0.1 eV, is highest (1.00) at −1.40 eV. It stays above half of that from −2.23 to −1.07 eV, which reaches beyond those 1.5 eV. Within 1.5 eV of the Fermi level it is lowest (0.29) at the upper end of that range."]}, "run_times": {"this_property": ["Our DFT code, r²SCAN single point with density of states, 2 runs (10 atoms, 324 k-points, 1,536-point k-mesh for the density of states): 30 to 37 s each on 16 vCPUs (AMD EPYC).", "Of these, the runs added for the analysis of the shells (methods run: r²SCAN) used 9.9 vCPU-minutes.", "Of these, the runs added for the analysis of the Fermi level (methods run: r²SCAN) used 8.0 vCPU-minutes.", "A calculation may also rest on runs that weren't added for it."]}}